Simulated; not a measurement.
{"defect": "a dangling bond on As, backed by two Ga and one As", "passivant": "Cl", "place": "1.2 Å into the GaAs from interface 2, the lower As-terminated (001) face of GaAs under Al₂O₃", "stack": "Al₂O₃ on As-terminated GaAs(001)", "series": ["one dangling bond's passivants (at H108, a dangling bond on As, backed by two Ga and one As) in a stack of Al₂O₃ on As-terminated GaAs(001), by the passivant", "Cl on the dangling bonds in a stack of Al₂O₃ on As-terminated GaAs(001)"], "model": "The clean cell has 242 atoms and is 11.3 × 11.3 Å in the plane. It repeats 19 Å of GaAs and 12 Å of amorphous Al₂O₃, with no vacuum. The cell is a periodic stack of 19 Å of GaAs(001), at its own r²SCAN lattice in the plane, and 12 Å of amorphous Al₂O₃, of about 3.1 g/cm³. The channel's two faces have 12 As–Al and 4 As–H bonds, and 4 As–As between their own atoms. The film has just enough oxygen to close every shell. The learned potentials NEP89 and PET-MAD melted the film and cooled it over about 110 ps, with restraints that kept the faces' chosen bonds, the layers and a small dipole, and kept it from crystallising. It was chosen from several such quenches for a clean gap and a weak field in the channel, in r²SCAN. r²SCAN made and undid 24 defects in it, to let it settle, and relaxed its atoms and its period. A real interface has many local structures, and this is only one model. Its faces' As was allowed to bond to the film's metal but not to O, which sets a large dipole. Eight As atoms there are threefold. In HSE06 the film's bands, and probably its defects' levels with them, lie 1.0 eV lower against the channel than on a cation-terminated (001) face, and the barrier for electrons is 0.4 eV in place of 1.4. Measured barriers are nearer the latter.", "method": "Plane-wave PAW DFT in our DFT code, with waves that fade out about a cutoff of 510 eV and end at 561, the one k-point (¼, ¼, ¼) and 0.01 eV of Gaussian smearing. The meta-GGA r²SCAN and the screened hybrid HSE06 each relaxed all the atoms, at a fixed lattice. The learned potential PET-MAD, which knows no charge, relaxed 12 starts of the bare defect and 42 with the passivant, and proposed their forms. Rough neutral single points, and then the relaxed states' orbitals, suggested which charges could be stable with the Fermi level between about -1.6 and 1.8 eV on HSE06's scale below. No charge past ±4 was tried, nor past ±2 in a cell that differs from the clean one only by an O atom or an added H. r²SCAN relaxed the likeliest forms, and any that were built by rule, with the charge +1, 0 or −1 when bare and +2, +1, 0, −1, −2, −3 or −4 with the passivant. For the passivated defect that search had two rounds, whose starts and forms are counted together, repeats included. The second had more and other distortions, and handed up to twice as many forms to r²SCAN. HSE06 relaxed the lowest of them, and further starts. Each charge's lowest state was then solved again with a free spin and a search for lower electronic states. A charge counts only if it stays at the defect, and its periodic images are removed by this study's own solution of Komsa and Pasquarello's model for layered dielectrics. The single points are only of the charges that HSE06 holds. So small a cell can't show a shallow level. A layer's band edges are calculated apart, in the same functional on a k-mesh, and lined up by the potential at its inner atoms. They are the bulk material's, and lack a thin layer's confinement, though a monolayer's are those of the lone sheet. A crystal's have r²SCAN's shift from spin–orbit coupling, which nothing else has, and a glass's lie in the tails of its bands. No energy has vibrations or temperature.", "known_errors": "Against 10 measured activation energies of H₂'s reaction with dangling bonds and of the H's loss, with zero-point terms, HSE06 was 0.35 eV off on average (16% of their size). That missed our marks, but beat predicting no change between like cases. The others' mean misses were: HISS 0.36 eV (17%), r²SCAN 0.39 eV (18%). At the Si and Ge of a channel, its barriers counted from H₂ in the gas were on average 0.33 eV too low (21%), and its energies to free an H atom 0.48 eV too high (18%). Some of the measured barriers count from H₂ dissolved in the oxide, which could move that first error by 0.1 eV (6%) either way. Those are all in Si, SiGe, SiC or SiO₂, and no other material's, passivant's or step's energy was checked. r²SCAN's anharmonic X–H stretches were on average 2.6% from 12 measured ones, some of them on free surfaces. That failed our check, as it did no better between like cases than predicting no change. Against 10 measured levels of dangling bonds at Si and SiC under SiO₂, HSE06 was 0.58 eV off on average (28% of the gap). That failed our check, as it did no better between like cases than predicting no change. On Si its +1/0 levels were on average 0.31 eV too low (28%), and its 0/−1 levels 0.13 eV too high (12%). On SiC those of a C adatom over a second-layer C, which may not be the measured centre, were 2.01 eV too high (62%). Against 46 measured levels of main-group defects in bulk crystals, placed in the middle of such stacks' channels, HSE06 gave a value for 43, and was 0.13 eV off on average (7% of the gap). That missed our marks, but beat predicting no change between like cases. Against 24 measured levels of transition metals placed likewise, HSE06 was 0.18 eV off on average (13% of the gap). That passed our check. Against 9 measured levels in insulators, which are less surely assigned, HSE06 gave a value for 7, and was 0.54 eV off on average (8% of the insulator's calculated gap), mostly too low. That missed our marks, but beat predicting no change between like cases. Against 36 measured valence offsets at insulators, HSE06 was 0.73 eV off on average (36% of their size), mostly too low. That missed our marks, but beat predicting no change between like cases. HSE06's isotropic hyperfine couplings were a median of 22% from 9 measured ones. That missed our marks, but beat predicting no change between like cases. This stack's HSE06 barrier for holes from GaAs into amorphous Al₂O₃, as a mean over its interfaces, is 1.01 eV (36%) over the median of 3 laboratories' measurements, which span 0.7 eV. This stack's HSE06 barrier for electrons from the valence edge of GaAs into amorphous Al₂O₃, as a mean over its interfaces, is 1.87 eV (54%) under the median of 2 laboratories' measurements. A 4×4 k-mesh moved r²SCAN's formation energies of seven defects by up to 0.03 eV (about 1%) in a stack on Si that is 12 Å wide, and a Si vacancy's by 0.18 eV (about 5%) in one of 11 Å. The search for forms had one round unless the method says two, and it can miss a lower one, above all in a glass. After one round, a harder search put some charge over 0.1 eV lower in r²SCAN in 18 of 70 random defects, by 0.55 eV on average (19% of those formation energies) and up to 1.3. After two, a third round did so in 8 of 50 others, by 0.47 eV on average (23% of those formation energies) and up to 1.0. A state with fewer than two unpaired electrons had our DFT code's light search for lower electronic states, and its standard one lowered none of 180 such states. In 139 defects, VASP's r²SCAN levels on the same structures differed by 0.02 eV on average (0.8% of the first layer's HSE06 gap). In 73 cases drawn at random, a wider search from another seed found a passivated form over 0.1 eV lower in r²SCAN for 21, by up to 3.44 eV (74% of its binding energy). In 69 cases, VASP's r²SCAN binding energy on the same structures differed by 0.03 eV on average (0.5%).", "notes": ["The stack was built round an H atom at this site, so a larger passivant may have less room than one that was there as the insulator grew.", "In each charge the search preferred forms in which the passivant stays as a cap on that atom. One with other bonds can be lower.", "Bare: None of the other charges that were tried gave HSE06 a deep level in that range. This cell can't show a shallow level.", "With the passivant: In HSE06 no charge that was tried stayed at the defect."], "conventions": "Edges, levels and orbitals count from each functional's own valence edge of GaAs, where that layer comes nearest to the bare defect. A built-in field makes that edge vary with depth, which moves any energy that changes the charge. A binding energy is what it takes to remove the passivant, and a reaction energy is negative where passivation gives energy off. An energy at an edge or at mid-gap has the Fermi level there in GaAs, and each defect in its lowest held charge. Atoms keep their numbers in the clean stack, added ones follow those, and z runs across the layers. Each near atom is at its periodic image nearest the defect, so a bond may cross the cell's edge. An IAO charge is an atom's charge in our DFT code's intrinsic atomic orbitals.", "band_edges_eV": {"HSE06": {"GaAs": {"valence": 0.0, "conduction": 1.25}, "amorphous Al₂O₃": {"valence": -3.65, "conduction": 1.79}}, "HISS": {"GaAs": {"valence": 0.0, "conduction": 1.62}, "amorphous Al₂O₃": {"valence": -4.22, "conduction": 2.28}}, "TASK": {"GaAs": {"valence": 0.0, "conduction": 1.56}, "amorphous Al₂O₃": {"valence": -3.36, "conduction": 2.75}}, "r²SCAN": {"GaAs": {"valence": 0.0, "conduction": 0.85}, "amorphous Al₂O₃": {"valence": -3.06, "conduction": 1.32}}, "G₀W₀ from HSE06, in the bulk crystal, on HSE06's scale, with no like correction to the defect's levels": {"known_error": "G₀W₀'s edges aren't shown to be better than the hybrids'. It has no vertex terms or vibrations, its gap of Si is 1.41 eV, or 26% over the 1.12 measured at room temperature, and a start from r²SCAN made seven crystals' gaps 6 to 15% narrower.", "GaAs": {"valence": -0.58, "conduction": 0.91}}}, "lowest_held_charges_as_the_Fermi_level_rises_through_that_gap": {"bare": {"HSE06": ["−1"], "HISS": ["−1"], "TASK": ["−1"], "r²SCAN": ["−1"]}, "passivated": {}}, "charge_transition_levels_eV": {"bare": "No deep level was found.", "passivated": "No deep level was found."}, "bare_at_mid-gap_in_HSE06": [{"charge": "−1", "net_spin_moment_mu_B": 0, "atoms": [{"atom": "As5", "bonds_angstrom": {"Ga14": 2.481, "As4": 2.483, "Ga13": 2.541}, "bond_angles_degrees": [98.6, 102.3, 107.4], "iao_charge": -0.1, "iao_charge_in_the_clean_stack": 0.18}], "largest_move_of_a_host_atom_angstrom": {"within 5 Å": 0.51, "beyond": 0.1}, "included_correction_for_periodic_images_eV": 0.05}], "charges_tried_and_not_held_with_the_passivant": {"HSE06": {"−4": "the charge or a change of bonds went elsewhere in the stack"}, "r²SCAN": {"+2": "a hole lay in the stack's own filled states, wholly or in part", "+1": "the charge or a change of bonds went elsewhere in the stack", "0": "the charge or a change of bonds went elsewhere in the stack", "−1": "the charge or a change of bonds went elsewhere in the stack", "−2": "the charge or a change of bonds went elsewhere in the stack", "−3": "the charge or a change of bonds went elsewhere in the stack", "−4": "the charge or a change of bonds went elsewhere in the stack"}}, "run_times": ["r²SCAN relaxation in our DFT code, 16 runs (241 to 242 atoms): 146 to 2,722 s each on 16 vCPUs (AMD EPYC, Intel Xeon, Intel Xeon 6975P-C).", "search of the defect's forms with the learned potential PET-MAD, 3 runs (241 to 242 atoms): 129 to 276 s each on 16 vCPUs (AMD EPYC, Intel Xeon).", "r²SCAN single point with a search for lower states in our DFT code, 2 runs (241 to 242 atoms): 100 to 229 s each on 32 vCPUs (AMD EPYC, AMD EPYC 9755).", "r²SCAN rough single points on the proposed forms in our DFT code, 3 runs (241 to 242 atoms): 130 to 202 s each on 16 vCPUs (AMD EPYC, Intel Xeon).", "r²SCAN relaxation in our DFT code (241 atoms): 24 s on one H100.", "HSE06 relaxation in our DFT code (242 atoms): 32 s on one H200.", "HSE06 single point with a search for lower states in our DFT code (242 atoms): 48 s on one H200.", "HSE06 relaxation in our DFT code, 3 runs (241 to 242 atoms): 460 to 2,180 s each on 32 vCPUs (AMD EPYC 9755, Intel Xeon).", "HSE06 relaxation in our DFT code (241 atoms): 36 s on one H100.", "HSE06 single point with a search for lower states in our DFT code (241 atoms): 1,109 s on 32 vCPUs (Intel Xeon).", "HISS single point with a search for lower states in our DFT code (241 atoms): 62 s on one H100.", "HISS single point with a search for lower states in our DFT code (242 atoms): 74 s on one H200.", "TASK single point with a search for lower states in our DFT code (241 atoms): 14 s on one H100.", "TASK single point with a search for lower states in our DFT code (242 atoms): 99 s on 32 vCPUs (AMD EPYC)."]}